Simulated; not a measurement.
{"formula": "Y2Ir3Ge5", "space_group": "Ibam", "property": "pair of antisites", "of": {"defect": "Ge and Ir on each other's sites", "charge": 0}, "method": {"name": "r²SCAN supercell, relaxed in a fixed cell", "program": "dft", "known_error": "It wasn't checked against measurement; in our tests larger cells changed it by up to 0.52 eV, and may change it by more where the two atoms aren't neighbours or leave their sites."}, "notes": ["Two nearby atoms of unlike elements, from among Ge, Ir and Y, were exchanged in a supercell of 60 atoms that repeats every 10.2 Å, and all atoms were relaxed in the fixed cell.", "An element's sites are numbered in the order in which the structure lists them.", "The values leave out spin–orbit coupling."], "values": {"energy_to_exchange_two_nearby_atoms_eV": 1.79}, "structure": {"cell": {"a": 10.2, "b": 11.712, "c": 6.007}, "sites": [["Y", "8j", 0.2252, 0.3662, 0], ["Ir", "4a", 0, 0, 0.25], ["Ir", "8j", 0.1116, 0.642, 0], ["Ge", "4b", 0.5, 0, 0.25], ["Ge", "8g", 0, 0.2239, 0.25], ["Ge", "8j", 0.1612, 0.0986, 0]], "relaxed_in": "r²SCAN", "starting_structure": "a calculated one from the Materials Project"}, "ground_state": {"method": "r²SCAN", "program": "dft", "energy_above_hull_meV_per_atom": 0, "magnetic_order": "none"}, "notes_on_the_results": {"notes": ["The cheapest pair that stays exchanged is Ge2–Ir2 (2.45 Å), whose exchange takes 1.79 eV.", "The mean distance to the atoms that were nearest to each site goes from 2.57 to 2.60 Å with Ir on Ge2's site (2 Ir and 3 Ge, which end at 2.41 to 2.81 Å) and from 2.46 to 2.54 Å with Ge on Ir2's site (4 Ge and 1 Ir, which end at 2.37 to 2.72 Å). The only distance that shortens by 0.4 Å or more, to under 3.6 Å, is Ge–Ir, from 3.00 to 2.57 Å.", "A learned potential (PET-OMat) gave DFT its first guesses, and found no other low minimum by pushing the atoms around this pair, leaving aside any in which it goes back. Also relaxed: Ge3–Ir2 (2.37 Å), 0.39 eV higher; Ge2–Ir1 (2.62 Å), 0.89 eV higher; Ge3–Ir1 (2.51 Å), 0.98 eV higher; Ir2–Y (3.11 Å), 4.68 eV higher. That comparison is only on the relaxation's coarser k-points. Ir2–Y (3.22 Å) doesn't count, since on relaxing one of the two atoms goes back to its own site. Further pairs were relaxed only with that potential, which puts Ge1–Ir2 (2.51 Å), Ge3–Y (2.96 Å), Ge1–Y (3.16 Å) and 8 more higher, though it can misrank them."]}, "run_times": {"this_property": ["The learned potential PET-OMat, relaxations of a supercell with an antisite pair (60 atoms, 17 defect positions): 54 s on 16 vCPUs (AMD EPYC).", "r²SCAN relaxation in a fixed cell, 7 runs (60 atoms, 16 k-points): from 35 s (6 steps) to 3.1 min (11 steps) on 16 vCPUs, summing to 12 min.", "r²SCAN single point, 14 runs: from 38 s (60 atoms, 16 k-points, spin-polarised) to 4.3 min (20 atoms, 432 k-points) on 16 vCPUs, summing to 25 min.", "r²SCAN single point (20 atoms, 48 k-points): 17 s on 4 vCPUs (Intel Xeon).", "Together these used 10 vCPU-hours.", "Its runs, timed or not, include those on the perfect crystal."]}}